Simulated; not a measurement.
{"material": "amorphous Co₇₃Nb₁₄Fe₁₃", "nominal_atomic_percent": {"Co": 73.0, "Fe": 13.0, "Nb": 14.0}, "how_its_cells_were_made": "The learned potential PET-OMat-S 1.0 cooled 4 melts of about 100 atoms (starting temperature 1800 to 2000 K) at 14 to 130 K/ps, with its pressure corrected to DFT's, to 45% of their starting temperature, and then to 300 K in a few ps. VASP, in r²SCAN at one k-point, with collinear spin from a ferromagnetic start, then relaxed each glass's atoms and volume at 0 K. So fast a quench leaves more disorder than a real glass has, and the composition may really crystallise or unmix.", "cell": "Number 1 of 3. One cell's values scatter about the glass's.", "atoms_in_the_cell": {"Co": 72, "Fe": 13, "Nb": 14}, "structure": {"method": "A learned potential's quench, relaxed in r²SCAN by VASP.", "cubic_cell_side_angstrom": 10.608, "positions_angstrom": {"Co": [[6.44, 2.67, 9.2], [7.69, 5.27, 1.27], [9.54, 3.44, 0.87], [5.02, 2.98, 4.97], [5.01, 7.44, 4.08], [2.94, 9.88, 6.09], [2.21, 2.98, 4.69], [7.4, 0.78, 7.75], [8.34, 1.5, 10.1], [10.37, 6.72, 5.87], [5.94, 0.6, 10.1], [10.22, 4.99, 4.01], [0.64, 9.15, 5.07], [9.34, 0.61, 5.98], [7.47, 7.13, 5.53], [0.49, 2.29, 6.97], [6.77, 6.42, 9.51], [0.81, 10.57, 7.05], [3.64, 1.35, 9.56], [6.0, 1.73, 3.12], [7.52, 0.21, 4.03], [0.05, 1.42, 0.76], [3.58, 2.83, 2.74], [3.77, 4.84, 1.47], [5.36, 9.99, 3.62], [7.01, 8.38, 3.39], [8.36, 6.38, 3.38], [7.06, 2.95, 0.85], [7.02, 7.57, 0.96], [7.33, 9.63, 6.05], [0.28, 9.39, 9.11], [10.04, 5.51, 1.66], [1.75, 1.09, 2.53], [1.77, 6.11, 1.05], [8.57, 4.87, 5.7], [1.34, 8.28, 7.12], [4.6, 6.13, 8.54], [2.94, 5.17, 9.86], [3.23, 6.83, 2.71], [5.61, 4.75, 10.5], [4.36, 6.86, 0.32], [1.71, 4.67, 2.85], [8.41, 6.48, 7.69], [5.04, 8.89, 5.74], [8.43, 1.44, 1.9], [1.96, 5.95, 7.61], [2.59, 10.0, 8.48], [1.36, 4.9, 5.59], [2.49, 8.49, 1.33], [9.96, 2.91, 5.15], [1.35, 1.26, 9.13], [1.83, 3.69, 8.31], [8.64, 2.76, 7.46], [8.95, 6.76, 10.38], [9.57, 10.07, 0.44], [10.36, 2.9, 9.3], [4.92, 6.45, 6.13], [9.09, 8.76, 4.4], [3.7, 1.02, 4.24], [0.29, 2.9, 2.92], [0.24, 7.89, 0.48], [6.45, 5.14, 4.56], [3.69, 4.4, 6.66], [3.92, 9.54, 10.33], [5.72, 8.47, 9.76], [1.63, 10.34, 0.28], [5.48, 2.39, 7.2], [5.73, 6.23, 2.31], [5.57, 0.67, 5.59], [4.77, 2.65, 0.63], [0.54, 9.46, 2.37], [5.72, 3.96, 2.5]], "Fe": [[7.42, 2.26, 5.47], [9.01, 8.29, 1.93], [10.42, 7.07, 8.53], [9.69, 0.67, 8.45], [6.39, 7.82, 7.52], [9.42, 8.85, 6.91], [10.28, 4.68, 7.42], [3.77, 8.05, 7.53], [2.57, 7.16, 5.42], [0.45, 5.19, 9.91], [1.3, 0.85, 4.9], [4.23, 3.57, 8.85], [4.89, 8.54, 1.83]], "Nb": [[3.08, 1.73, 6.88], [9.86, 0.55, 3.46], [6.96, 10.23, 1.35], [6.4, 4.74, 7.18], [1.99, 3.1, 0.58], [0.69, 7.18, 3.35], [8.19, 3.57, 3.23], [2.25, 7.64, 9.57], [5.15, 10.32, 7.95], [8.04, 9.13, 9.28], [8.34, 4.4, 9.47], [2.85, 9.28, 3.67], [3.88, 5.01, 4.19], [3.98, 0.53, 1.6]]}}, "density": {"method": "The volume that VASP's r²SCAN gave after the learned potential's quench.", "known_error": "Against 31 measured amorphous metals it was 3% high on average, and its root-mean-square error in a change was 9%.", "g_per_cm3": 8.72}}